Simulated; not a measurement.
{"material": "amorphous Si₉₅P₅ oxide", "family": "silicate glasses and oxynitrides", "design": {"base": "Si", "second": "P", "second_percent": 5, "third": null, "third_percent": 0, "fourth": null, "fourth_percent": 0, "nitrogen": 0}, "nominal_atomic_percent": {"O": 66.94, "P": 1.65, "Si": 31.4}, "method": "One cell of this glass, which learned potentials quenched from the melt and DFT then relaxed. One cell's values scatter about the glass's. Springs kept the hot anions from pairing. So fast a quench leaves more disorder than a real glass has, and the composition may really crystallise or unmix. VASP then calculated the cells in r²SCAN+rVV10 at one k-point, without spin. A cell counts as relaxed if no force is over 0.15 eV/Å. A learned potential proposes how the ions follow a strain or a field, and directions in which it slides are pinned. That can leave one cell's modulus a fifth too high. The moduli are Voigt's averages, an upper bound. Neighbours are counted within 1.32 times the cation's usual distance to its three nearest anions, and their means are over the cations. The mean bond length averages each kind of bond's median. The formation energy is from the elements' crystals and molecules, whose runs had their own cutoff and k-meshes, with no correction. The electrons' responses are plain r²SCAN's. The spectrum is of independent electrons on a finer mesh, with the empty bands raised by HSE06's shift. Tauc's line is fitted where α is 30,000 to 200,000 per cm, and no gap is given where it ends well below the cells' lowest transitions. The index is at 633 nm, from ε∞ in a finite field, with that spectrum's dispersion.", "check_against_measurements": {"summary": "Against measurements on dense films and bulk glasses of oxides and oxynitrides, this method's mean error, and its root-mean-square error in a change, were: density 1% low and 5% (45 cases); Young's modulus 18% low and 21% (29 cases); index 1% high and 3% (34 cases); dielectric constant κ 3% low and 37% (76 cases); Tauc gap 13% low and 23% (31 cases, and 1 with no value). Over amorphous materials of all sorts, they were 1% high and 2% for 50 bond lengths, and 1% high and 13% for 53 coordination numbers. No formation energy or thermal conductivity was compared.", "properties": {"density": {"bar": "met", "least_change_taken_as_resolved": "12%"}, "Young's modulus": {"bar": "missed, with an error in a change of 21% (23% among films), against a bar of 11% and 64% for predicting no change", "least_change_taken_as_resolved": "26%"}, "refractive index": {"bar": "missed, with an error in a change of 4.1% among films, against a bar of 3.5% and 19% for predicting no change", "least_change_taken_as_resolved": "7%"}, "dielectric constant κ": {"bar": "missed, with an error in a change of 37% (45% among films), against a bar of 15% and 90% for predicting no change", "least_change_taken_as_resolved": "57%"}, "Tauc gap": {"bar": "missed, with an error in a change of 23%, against a bar of 9% and 39% for predicting no change", "least_change_taken_as_resolved": "26%"}, "mean bond length": {"bar": "missed, with an error in a change of 2.7% among films, against a bar of 2% and 22% for predicting no change", "least_change_taken_as_resolved": "4%"}, "mean coordination number": {"bar": "missed, with an error in a change of 13% (15% among films), against a bar of 10% and 69% for predicting no change", "least_change_taken_as_resolved": "17%"}}}, "atoms_in_the_cell": {"O": 67, "P": 2, "Si": 31}, "density_g_per_cm3": 2.243, "youngs_modulus_gpa": 54.558, "mean_coordination": 3.97, "mean_bond_length_angstrom": 1.62, "formation_energy_ev_per_atom": -2.876, "bulk_modulus_gpa": 37.404, "shear_modulus_gpa": 21.703, "failures": [], "structure_from_the_learned_potential": {"cubic_cell_side_angstrom": 11.423, "positions_angstrom": {"O": [[9.482, 2.01, 7.223], [10.694, 7.134, 6.255], [3.232, 7.063, 9.001], [3.646, 11.333, 10.119], [2.814, 2.014, 7.904], [3.466, 5.863, 4.473], [5.867, 11.373, 1.283], [4.549, 2.874, 0.729], [11.06, 8.376, 10.976], [8.378, 4.92, 0.94], [10.243, 9.883, 8.901], [6.261, 5.601, 5.504], [10.537, 8.798, 4.216], [0.137, 0.348, 7.192], [3.183, 4.956, 11.181], [1.067, 9.701, 2.788], [10.669, 10.857, 11.257], [5.311, 7.615, 4.485], [6.283, 11.147, 10.131], [7.179, 2.208, 8.491], [1.532, 8.036, 4.625], [5.779, 7.359, 9.535], [5.762, 5.21, 0.377], [8.339, 0.263, 0.484], [4.311, 6.99, 2.217], [11.355, 7.042, 8.759], [9.262, 9.327, 6.506], [8.382, 7.252, 5.148], [5.235, 11.033, 3.848], [1.055, 2.756, 9.797], [10.294, 4.02, 10.565], [4.747, 2.037, 3.296], [7.92, 8.778, 8.82], [3.819, 9.756, 2.15], [2.597, 10.936, 7.039], [0.787, 6.073, 11.039], [6.348, 7.964, 6.849], [9.506, 6.375, 10.497], [3.899, 1.208, 5.583], [7.747, 6.312, 7.728], [0.788, 9.062, 7.295], [0.513, 3.013, 7.265], [6.797, 2.083, 11.091], [1.498, 2.941, 4.015], [0.04, 1.071, 2.792], [1.325, 10.044, 9.834], [8.177, 11.228, 7.853], [3.532, 8.825, 10.822], [10.911, 1.834, 5.106], [6.84, 6.425, 2.495], [2.483, 4.55, 8.338], [6.227, 8.958, 2.406], [4.917, 0.488, 7.905], [4.231, 6.098, 6.863], [9.342, 1.226, 9.7], [4.738, 9.451, 8.673], [1.696, 6.566, 6.933], [3.907, 4.385, 2.573], [6.469, 3.773, 2.402], [5.215, 3.686, 9.757], [0.783, 10.44, 5.102], [10.692, 1.868, 0.354], [7.79, 4.295, 9.922], [1.962, 5.916, 2.001], [1.002, 3.78, 0.765], [2.731, 0.314, 3.328], [2.083, 10.839, 0.73]], "P": [[0.677, 9.14, 4.197], [0.432, 1.958, 3.873]], "Si": [[11.032, 6.91, 10.324], [5.694, 7.508, 2.9], [6.89, 5.102, 1.559], [4.618, 4.203, 11.197], [1.765, 5.198, 0.552], [2.649, 10.231, 10.761], [4.13, 0.786, 4.056], [7.236, 6.713, 6.186], [1.728, 3.115, 8.354], [2.921, 6.018, 7.796], [11.184, 9.78, 10.213], [9.698, 8.134, 5.5], [0.07, 3.072, 11.069], [8.97, 4.89, 10.846], [4.952, 10.968, 9.213], [4.94, 3.218, 2.274], [8.516, 1.311, 8.316], [1.079, 10.526, 6.721], [4.758, 6.309, 5.348], [3.55, 0.83, 7.108], [6.901, 7.608, 8.368], [5.336, 10.3, 2.398], [0.444, 7.472, 7.298], [2.402, 10.532, 2.276], [11.0, 1.811, 6.754], [8.897, 9.791, 8.019], [6.736, 3.075, 9.79], [4.312, 8.132, 9.543], [3.343, 5.85, 2.851], [6.788, 0.503, 0.06], [9.728, 0.717, 11.195]]}}, "structure_relaxed_by_dft": {"cubic_cell_side_angstrom": 11.406, "positions_angstrom": {"O": [[9.471, 2.0, 7.199], [10.68, 7.117, 6.231], [3.223, 7.049, 8.997], [3.656, 11.322, 10.105], [2.815, 1.996, 7.911], [3.453, 5.859, 4.472], [5.844, 11.364, 1.281], [4.52, 2.879, 0.716], [11.047, 8.376, 10.951], [8.369, 4.903, 0.939], [10.232, 9.878, 8.88], [6.248, 5.581, 5.489], [10.521, 8.789, 4.203], [0.145, 0.339, 7.191], [3.174, 4.973, 11.163], [1.053, 9.69, 2.78], [10.656, 10.859, 11.234], [5.301, 7.609, 4.488], [6.29, 11.114, 10.117], [7.159, 2.212, 8.46], [1.532, 8.014, 4.594], [5.772, 7.334, 9.535], [5.756, 5.204, 0.37], [8.32, 0.28, 0.499], [4.299, 6.995, 2.215], [11.323, 7.021, 8.738], [9.253, 9.306, 6.496], [8.361, 7.234, 5.135], [5.232, 11.022, 3.851], [1.055, 2.739, 9.795], [10.287, 4.028, 10.543], [4.717, 2.036, 3.28], [7.911, 8.758, 8.813], [3.807, 9.741, 2.152], [2.608, 10.908, 7.028], [0.777, 6.073, 11.016], [6.333, 7.937, 6.845], [9.476, 6.378, 10.479], [3.89, 1.22, 5.582], [7.745, 6.287, 7.722], [0.796, 9.033, 7.287], [0.519, 3.005, 7.259], [6.764, 2.085, 11.058], [1.552, 2.909, 4.03], [0.065, 1.096, 2.765], [1.331, 10.041, 9.808], [8.155, 11.209, 7.838], [3.528, 8.816, 10.818], [10.942, 1.811, 5.092], [6.825, 6.41, 2.496], [2.48, 4.533, 8.345], [6.221, 8.949, 2.405], [4.929, 0.477, 7.89], [4.229, 6.08, 6.864], [9.317, 1.233, 9.686], [4.735, 9.425, 8.662], [1.697, 6.538, 6.922], [3.894, 4.395, 2.563], [6.45, 3.757, 2.392], [5.196, 3.703, 9.722], [0.789, 10.409, 5.099], [10.66, 1.884, 0.367], [7.776, 4.29, 9.9], [1.949, 5.936, 1.996], [1.004, 3.786, 0.772], [2.717, 0.302, 3.345], [2.079, 10.838, 0.728]], "P": [[0.675, 9.122, 4.186], [0.475, 1.946, 3.865]], "Si": [[11.004, 6.908, 10.305], [5.685, 7.5, 2.901], [6.881, 5.088, 1.557], [4.602, 4.21, 11.167], [1.756, 5.209, 0.551], [2.649, 10.225, 10.745], [4.119, 0.789, 4.058], [7.228, 6.685, 6.18], [1.728, 3.098, 8.354], [2.919, 5.996, 7.795], [11.172, 9.781, 10.191], [9.679, 8.117, 5.482], [0.072, 3.074, 11.063], [8.955, 4.885, 10.824], [4.96, 10.944, 9.199], [4.914, 3.217, 2.263], [8.497, 1.313, 8.294], [1.087, 10.499, 6.72], [4.747, 6.296, 5.346], [3.557, 0.823, 7.104], [6.895, 7.583, 8.366], [5.325, 10.29, 2.398], [0.444, 7.445, 7.282], [2.388, 10.521, 2.274], [10.992, 1.801, 6.739], [8.881, 9.776, 8.007], [6.713, 3.079, 9.757], [4.306, 8.113, 9.541], [3.326, 5.857, 2.851], [6.772, 0.507, 0.06], [9.707, 0.729, 11.183]]}}, "run_times": ["melt and quench on the learned potential PET-MAD-S 1.6 (with VASP's single points, to correct its pressure), 5 runs (100 atoms): 3,804 to 7,170 s each on 4 vCPUs (AMD EPYC, Intel Xeon).", "r²SCAN+rVV10 relaxation in VASP, 6 runs (99 to 100 atoms): 264 to 518 s each on 16 vCPUs (AMD EPYC, Intel Xeon).", "r²SCAN response to a field in VASP, 4 runs (99 to 100 atoms): 648 to 1,640 s each on 16 vCPUs (AMD EPYC, Intel Xeon).", "r²SCAN response to a field in VASP (again, by damped steps, as the Born charges had missed their sum rule), 3 runs (99 to 100 atoms): 915 to 2,924 s each on 16 vCPUs (AMD EPYC, Intel Xeon).", "r²SCAN+rVV10 force constants in VASP, 4 runs (99 to 100 atoms): 518 to 717 s each on 16 vCPUs (AMD EPYC, Intel Xeon).", "r²SCAN+rVV10 elastic constants in VASP, 6 runs (99 to 100 atoms): 817 to 1,442 s each on 16 vCPUs (AMD EPYC).", "HSE06 levels in VASP, 4 runs (99 to 100 atoms): 117 to 160 s each on 16 vCPUs (AMD EPYC).", "r²SCAN optical spectrum in VASP, 4 runs (99 to 100 atoms): 417 to 1,061 s each on 16 vCPUs (AMD EPYC).", "melt and quench on the learned potential PET-MAD-S 1.6 (99 atoms): 6,777 s on 4 vCPUs (AMD EPYC)."]}